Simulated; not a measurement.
{"formula": "Ca(SCN)2", "space_group": "C2/c", "property": "point defect", "of": {"defect": "Eu on Ca's site"}, "method": {"name": "HSE06 supercell at one k-point, with the atoms held where r²SCAN left them after a search in PBEsol, and corrected for its size", "program": "VASP 6.6.1, with our DFT code for the band gap and the permittivities, and pydefect 0.10.1 for the correction", "known_error": "Levels of a 4f shell weren't checked against measurement, but in r²SCAN Eu's lay 1.1 and 2.9 eV nearer the valence band, in two crystals, than an empirical model of spectra puts them."}, "notes": ["Charges from +1 to −1 were calculated, in a supercell of 56 atoms whose images lie 10.1 Å apart. There, at one mean-value k-point, away from Γ, VASP relaxed ten defect structures with PBEsol, and then, with r²SCAN, the best at each charge that the defect held. A relaxation stops, often at its first step in the second functional, once it is predicted to gain under 4 meV more in the first or 8 meV in the second, and that gain is counted. One that runs out of steps may have up to 50 meV left. The size correction (after Kumagai and Oba) uses a static permittivity of 5.7 to 8.6 by axis.", "Where Eu has a partly filled d or f shell, its levels are less sure, since its structures and spins come from semilocal functionals, and a hybrid too can misplace such a shell. Spin–orbit coupling is left out, though it is strong in the f shell of Eu.", "Each charge's spin was set by Hund's rule. Only the nearest neighbours are listed, so longer bonds may be left out.", "The remaining notes are on the crystal's structure and ground state.", "The gap in r²SCAN is typically 20 to 30% too narrow, by our tests."], "caution": "Some of these results are doubtful; see the notes after them.", "structure": {"cell": {"a": 9.754, "b": 6.404, "c": 7.761, "beta": 90.29}, "sites": [["Ca", "4e", 0, 0.0883, 0.25], ["C", "8f", 0.1162, 0.3599, 0.8979], ["N", "8f", 0.0566, 0.2128, 0.95], ["S", "8f", 0.2006, 0.4426, 0.3233]], "relaxed_in": "r²SCAN", "starting_structure": "a measured one from the Crystallography Open Database"}, "values": {"host_band_gap_eV": 4.6, "stable_charges": [1, 0], "transition_levels": [{"charges": "+1/0", "above_valence_band_eV": 0.92, "below_conduction_band_eV": 3.68}]}, "ground_state": {"method": "r²SCAN", "program": "our DFT code", "energy_above_hull_meV_per_atom": 193, "magnetic_order": "none"}, "notes_on_the_results": {"notes": ["VASP then ran HSE06 on two of the defect's structures and on the perfect cell, with the atoms held. Those are the states that were stable in r²SCAN or might become so, with any other spin that lay lowest in PBEsol but that neither of the two could hold, and the hybrid hasn't tested any other charge. The valence-band top is the perfect cell's highest level, moved by r²SCAN's step from its k-point to the true top, and the gap of 4.6 eV is HSE06's by our DFT code.", "As the Fermi level rises through the gap, the defect's charge goes from +1 to 0. (+1/0) lies 0.92 eV above the valence-band top and 3.68 eV below the conduction-band bottom. No negative state was found to be stable in the gap.", "Counting from the valence-band top, the study from r²SCAN's energies, in the same gap, has (+1/0) at 1.14 eV.", "At a charge of +1, with six unpaired electrons and 97% of the atoms' spin on one Eu, it has 4 N at 2.52 Å and 4 S at 3.01 to 3.08 Å, where Ca had 4 N at 2.53 Å and 4 S at 3.05 to 3.12 Å. At a charge of 0, with seven unpaired electrons and 99% of the atoms' spin on one Eu, it has 4 N at 2.60 to 2.64 Å and 4 S at 3.06 to 3.15 Å, where Ca had 4 N at 2.53 Å and 4 S at 3.05 to 3.12 Å.", "HSE06 often makes so wide a gap too narrow, by a few tenths of an eV or, in the widest, by over 2 eV, so levels may lie further from one edge or both than is given, and one just inside the true gap may be missed."]}, "run_times": {"this_property": ["Our DFT code, r²SCAN single point (14 atoms, 48 k-points): 9 s on 4 vCPUs (Intel Xeon Platinum 8488C).", "Our DFT code, HSE06 single point with band energies (14 atoms, 24 k-points, bands at 7 k-points): 73 s on 16 vCPUs (AMD EPYC).", "Our DFT code, r²SCAN single point with band energies (14 atoms, 75 k-points, bands at 4 k-points): 12 s on 4 vCPUs (AMD EPYC).", "Our DFT code, r²SCAN DFPT Γ-point phonons, permittivity and Born charges with their ground state (14 atoms, 48 k-points, further k-points of its own for the field's response): 26 s on 16 vCPUs (AMD EPYC).", "pydefect, finite-size charge corrections, 10 runs: 2 to 3 s each on 4 vCPUs, summing to 24 s.", "Its runs, timed or not, include those on the perfect crystal, and the semilocal search for the defect's structures."]}}